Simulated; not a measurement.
{"formula": "PbBiVO5", "space_group": "P-1", "property": "effective masses", "method": {"name": "r²SCAN without spin–orbit coupling or phonons, as the bare bands' conductivity masses, averaged over each edge's carriers at 300 K", "program": "The DFT code and BoltzTraP2 26.3.1"}, "notes": ["A carrier's mass is the harmonic mean over directions.", "The distance to the next band is the least at one k-point, among the states within 0.1 eV of the edge.", "Spin–orbit coupling on its heavy atoms can change the masses markedly.", "Coordinates of k are in the reciprocal axes of the conventional cell.", "The remaining notes are on the crystal's structure and ground state.", "With spin–orbit coupling a gap in r²SCAN is usually too narrow, so it needn't be nearer the real one than the gap without."], "caution": "Some of these results are doubtful; see the notes after them.", "values": {"electron_mass_mₑ": 4.2, "electron_masses_by_direction_mₑ": {"at 17° from c": 3.2, "at 18° from [110]": 4.2, "at 16° from [1−10]": 6.5}, "electron_density_of_states_mass_mₑ": 9.9, "effective_density_of_conduction_states_at_300_K_per_cm3": 7.8e+20, "conduction_bottom_at": "near k = (−0.15, 0.14, 0.21)", "distance_to_the_next_conduction_band_eV": 0.07, "hole_mass_mₑ": 2.3, "hole_masses_by_direction_mₑ": {"at 10° from the normal to the ac plane": 1.5, "along a": 2.4, "at 11° from the normal to the ab plane": 3.9}, "hole_density_of_states_mass_mₑ": 2.3, "effective_density_of_valence_states_at_300_K_per_cm3": 9e+19, "valence_top_at": "zone-boundary point k = (0, 0.5, −0.5)", "distance_to_the_next_valence_band_eV": 0.19}, "structure": {"cell": {"a": 5.877, "b": 7.129, "c": 7.181, "alpha": 105.46, "beta": 111.28, "gamma": 99.47}, "sites": [["Pb", "2i", 0.1669, 0.1127, 0.3206], ["Bi", "2i", 0.4087, 0.7442, 0.9654], ["V", "2i", 0.1766, 0.6543, 0.3661], ["O", "2i", 0.0423, 0.4007, 0.2025], ["O", "2i", 0.0551, 0.2327, 0.6383], ["O", "2i", 0.2588, -0.0057, 0.9587], ["O", "2i", 0.3652, 0.6764, 0.622], ["O", "2i", 0.3717, 0.792, 0.2889]], "relaxed_in": "r²SCAN", "starting_structure": "a calculated one from the Materials Project"}, "ground_state": {"method": "r²SCAN", "program": "dft", "energy_above_hull_meV_per_atom": 0, "magnetic_order": "none"}, "notes_on_the_results": {"notes": ["The conduction band comes within 0.02 eV of its bottom at the zone-boundary point k = (0.5, 0.5, −0.5) too.", "HSE06 puts the conduction bottom near k = (−0.11, 0.09, 0.17), so the electrons' masses may differ from these.", "The remaining notes are on the crystal's structure and ground state.", "Without spin–orbit coupling, a wide gap in r²SCAN of an oxide of Bi is typically within about 10% of the measured edge of absorption."], "on_the_method": {"known_error": "We have no test on bands as narrow as its electrons', whose masses depend strongly on the functional, and whose real carriers often hop as small polarons."}}, "run_times": {"this_property": ["r²SCAN single point with band energies, 5 runs (16 atoms, 36 k-points): from 11 s (bands at 106 k-points) to 21 s (bands at 320 k-points) on 16 vCPUs (AMD EPYC), summing to 79 s.", "r²SCAN single point with band energies (16 atoms, 36 k-points, bands at 1 k-point): 16 s on 4 vCPUs (Intel Xeon).", "BoltzTraP2, band interpolation and Boltzmann transport (16 atoms, 7 bands, 487 irreducible k-points): 11 s on 4 vCPUs (AMD EPYC).", "Together these used 23 vCPU-minutes."]}}